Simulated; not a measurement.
{"formula": "Zr3Fe7B2", "space_group": "R-3m", "property": "plasma frequency and Fermi velocity", "method": {"name": "r²SCAN", "program": "The DFT code and BoltzTraP2 26.3.1", "known_error": "In our tests on 28 metals, its plasma frequencies missed the measured ones by 13% in the median and were mostly too high, most of all in the magnets Fe and FeSn, at 1.7 and 2.6 times the measured."}, "notes": ["BoltzTraP2 interpolated the bands from 198 irreducible k-points. The sums over the Fermi surface are at 300 K, without spin–orbit coupling. The plasma frequency is Drude's, unscreened. All electrons are taken to have one mean free path λ, which isn't calculated. Correlations that make electrons heavier are left out.", "These are the figures of the magnetic order that is given, and can change much with that order.", "The remaining notes are on the crystal's structure and ground state.", "r²SCAN puts the magnetic metals Cr, Fe and Co too low in energy beside many of their compounds, so one that has been made can seem unstable, most of all where that element is among its competing phases.", "r²SCAN can give a metal moments that are too large, or that the real one lacks, and can choose the wrong order."], "structure": {"cell": {"a": 4.997, "c": 21.504}, "sites": [["Zr", "3a", 0, 0, 0], ["Zr", "6c", 0, 0, 0.1431], ["Fe", "3b", 0, 0, 0.5], ["Fe", "18h", 0.1672, 0.8328, 0.4053], ["B", "6c", 0, 0, 0.3325]], "relaxed_in": "r²SCAN", "starting_structure": "a calculated one from the Alexandria database"}, "values": {"plasma_frequency_eV": 1.7, "rms_fermi_velocity_1e5_m_per_s": 1.37, "resistivity_times_mean_free_path_1e-16_ohm_m2": 25.9, "lowest_plasma_frequency_eV": 1.58, "highest_plasma_frequency_eV": 1.75, "resistivity_times_mean_free_path_along_best_axis_1e-16_ohm_m2": 24.6, "resistivity_times_mean_free_path_along_worst_axis_1e-16_ohm_m2": 28.7}, "ground_state": {"method": "r²SCAN", "program": "dft", "energy_above_hull_meV_per_atom": 110, "magnetic_order": "antiferromagnetic"}, "notes_on_the_results": {"notes": ["The plasma frequency is 1.75 eV in the ab plane and 1.58 along c, with a root mean square of 1.70. On their own k-mesh, these sums have 0.76 states per eV and atom at the Fermi level.", "The resistivity times λ is 24.6 × 10⁻¹⁶ Ω m² in the ab plane and 28.7 along c, with a harmonic mean of 25.9."]}, "run_times": {"this_property": ["r²SCAN single point with band energies, 7 runs (24 atoms, 392 k-points, spin-polarised): from 46 s (bands at 42 k-points) to 1.7 min (bands at 198 k-points) on 16 vCPUs (AMD EPYC), summing to 9.6 min.", "BoltzTraP2, band interpolation and Boltzmann transport, 3 runs (24 atoms): from 4 s (16 bands, 42 irreducible k-points) to 6 s (18 bands, 198 irreducible k-points) on 4 vCPUs (AMD EPYC), summing to 14 s.", "Together these used 2.6 vCPU-hours."]}}